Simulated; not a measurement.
{"formula": "HfZrTiNi2Pd2As4", "space_group": "Pm", "property": "orbital make-up of the electronic states", "method": {"name": "r²SCAN, with Löwdin's projections of the states", "program": "our DFT code", "known_error": "In our tests on 61 crystals, our DFT code and VASP agreed within 0.05 eV on a centre and 1 point on a share nine times in ten, but another choice of orbitals often changes a share by 10 to 60% of itself, and typically moves a centre by 0.1 eV, or by 0.3 for an early metal's d and 0.7 for a metal's p."}, "notes": ["Our DFT code projects the states on free atoms' orbitals, made orthogonal by Löwdin's method, and our own script averages over energy, so counts and shares are approximate.", "A shell's centre is the mean energy of the middle 80% of its filled states, over all its element's atoms, and its marks are the means around their 10% and 90% points. Its count includes its share of the bonds, so a formally empty shell has one too.", "Energies are from the Fermi level, and states are counted down to −12 eV, or −17 for Hf 5d, Zr 4d, Ti 3d, As 4s and As 4p. A shell may have gaps between its marks, so its centre is a mean and needn't be a level. Weight in a distant band can pull a mark far out, and the centre too.", "Densities of states are of both spins, and are converged to about 5%, except beside narrow peaks and in dips. Those at the Fermi level are averaged over about 0.1 eV, so beside a steep edge they take in its tail.", "The rest of the states lies in shells that aren't named, such as most elements' outer s, or in no orbital, as between the atoms. Most metals' empty p shells aren't projected on, so their neighbours' counts and shares take in part of that weight.", "These states are calculated without spin–orbit coupling, which would split Hf 5d."], "values": {"filled_shells": {"Hf 5d": {"electrons_per_atom": 3.1, "centre_eV": -3.24, "lower_mark_eV": null, "upper_mark_eV": -0.8}, "Zr 4d": {"electrons_per_atom": 3.2, "centre_eV": -3.06, "lower_mark_eV": null, "upper_mark_eV": -0.7}, "Ti 3d": {"electrons_per_atom": 2.9, "centre_eV": -2.2, "lower_mark_eV": -6.0, "upper_mark_eV": -0.5}, "Ni 3d": {"electrons_per_atom": 8.9, "centre_eV": -2.23, "lower_mark_eV": -4.1, "upper_mark_eV": -0.9}, "Pd 4d": {"electrons_per_atom": 9.2, "centre_eV": -3.73, "lower_mark_eV": -5.6, "upper_mark_eV": -1.8}, "As 4s": {"electrons_per_atom": 1.6, "centre_eV": -12.18, "lower_mark_eV": -13.1, "upper_mark_eV": -7.9}, "As 4p": {"electrons_per_atom": 3.8, "centre_eV": -4.32, "lower_mark_eV": -6.5, "upper_mark_eV": -1.3}}, "states_at_the_fermi_level_per_eV_per_atom": 0.16, "mean_states_per_eV_per_atom_in_ranges_from_the_fermi_level": {"−1.5 to 0 eV": 0.62, "−0.3 to 0 eV": 0.17, "0 to 0.3 eV": 0.44, "0 to 1.5 eV": 0.59}, "shares_at_the_fermi_level_percent": {"Ti 3d": 24, "Ni 3d": 21, "As 4p": 17, "Zr 4d": 13, "Hf 5d": 12, "Pd 4d": 9, "As 4s": 1, "the rest": 4}, "states_at_the_fermi_level_per_eV_per_atom_of_its_element": {"Hf 5d": 0.21, "Zr 4d": 0.24, "Ti 3d": 0.42, "Ni 3d": 0.18, "Pd 4d": 0.078, "As 4s": 0.005, "As 4p": 0.075}}, "structure": {"cell": {"a": 6.398, "b": 3.816, "c": 7.461, "beta": 91.08}, "sites": [["Hf", "1a", 0, 0, 0], ["Zr", "1b", 0.4438, 0.5, 0.4982], ["Ti", "1b", 0.9388, 0.5, 0.636], ["Ni", "1a", 0.6125, 0, 0.7615], ["Ni", "1b", 0.3252, 0.5, 0.8673], ["Pd", "1a", 0.1235, 0, 0.3739], ["Pd", "1b", 0.8373, 0.5, 0.2467], ["As", "1a", 0.231, 0, 0.7016], ["As", "1a", 0.7307, 0, 0.4588], ["As", "1b", 0.2601, 0.5, 0.1731], ["As", "1b", 0.7028, 0.5, 0.925]], "relaxed_in": "r²SCAN", "starting_structure": "a calculated one from the Open Quantum Materials Database"}, "ground_state": {"method": "r²SCAN", "program": "our DFT code", "energy_above_hull_meV_per_atom": 27, "magnetic_order": "none"}, "notes_on_the_results": {"notes": ["Part of Hf 5d lies far down, among the s bands, which pull its lower mark down to −8.5 eV, so that isn't given as a value.", "Part of Zr 4d lies far down, among the s bands, which pull its lower mark down to −8.0 eV, so that isn't given as a value.", "Within 1.5 eV of the Fermi level the density of states, per eV and atom and averaged over about 0.1 eV, is highest (0.89) at the lower end of that range. Within 1.5 eV of the Fermi level it is lowest (0.14) at −0.05 eV."]}, "run_times": {"this_property": ["Our DFT code, r²SCAN single point with density of states (11 atoms, 270 k-points, 1,683-point k-mesh for the density of states): 62 s on 16 vCPUs (AMD EPYC)."]}}